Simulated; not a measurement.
{"formula": "Ag3OF2", "space_group": "C2/m", "property": "refractive index and optical absorption", "method": {"name": "r²SCAN by independent particles, moved to HSE06's gap, without excitons, local fields, phonons or spin–orbit coupling", "program": "dft", "known_error": "We have no test on magnets, and in our tests on 54 other crystals with direct gaps over 1.2 eV, it missed the refractive index measured below the gap by 3% on average."}, "notes": ["The onsets share the error of HSE06's gap. We have no test on such magnets, and in our tests on 44 magnetic insulators of 3d metals HSE06 missed the measured gap by 0.7 eV on average.", "The remaining notes are on the crystal's structure and ground state.", "r²SCAN can choose the wrong magnetic order, or give one to a crystal that really has none."], "caution": "Some of these results are doubtful; see the notes after them.", "structure": {"cell": {"a": 5.909, "b": 10.424, "c": 5.937, "beta": 112.17}, "sites": [["Ag", "2a", 0, 0, 0], ["Ag", "2d", 0, 0.5, 0.5], ["Ag", "4g", 0, 0.3498, 0], ["Ag", "4h", 0, 0.1422, 0.5], ["O", "4i", 0.3057, 0, 0.7489], ["F", "8j", 0.2134, 0.1929, 0.2371]], "relaxed_in": "r²SCAN", "starting_structure": "a calculated one from the Alexandria database"}, "values": {"refractive_index_at_long_wavelengths": 2.94, "electronic_permittivity": 8.92, "refractive_index_at_589_nm": 2.64, "refractive_index_at_589_nm_by_polarisation": {"at 49° from c": 3.07, "along b": 2.63, "at 27° from a": 2.21}, "birefringence_at_long_wavelengths": 1.33, "birefringence_at_589_nm": 0.861, "abbe_number": null, "onset_of_direct_absorption_at_1_per_μm_eV": 1.45, "onset_above_band_gap_eV": 0.18, "onset_of_direct_absorption_at_10_per_μm_eV": 1.52, "direct_absorption_at_589_nm_per_μm": 42, "efficiency_of_an_ideal_solar_cell_0.5_μm_thick_by_direct_absorption_percent": 27.4}, "ground_state": {"method": "r²SCAN", "program": "dft", "energy_above_hull_meV_per_atom": 44, "magnetic_order": "antiferromagnetic"}, "notes_on_the_results": {"notes": ["Every transition is moved up by 0.98 eV, which makes the least direct gap 1.45 eV, as in HSE06. The band gap in HSE06 is 1.27 eV, and without phonons nothing is absorbed between the two.", "The transition across r²SCAN's least direct gap is forbidden or nearly so: its Kane energy 2|p|²/m is under 0.01 eV. No transition at that point up to 3.0 eV higher has a mean Kane energy of 1 eV. But absorption is strong just above that gap, so the transition across the least direct gap doesn't describe the edge.", "The polarisations' onsets lie close together: their spread, from where one reaches 1 per μm to where all do, is 0.04 eV.", "Up to 8 eV, the mean ε₂, smoothed by 0.1 eV, has peaks of 19 at 1.7 eV and 2.8 at 5.6 eV.", "Light of 589 nm lies above the direct gap, so the index there is the real part of a complex one, which we haven't tested and which can change fast with the wavelength. The mean index doesn't rise from 656 nm to 486, where it is 2.68 and 1.88, so it has no Abbe number.", "The mean indices, the absorption, its onsets and the efficiency are from n and k averaged over the three principal polarisations, whose permittivities are the eigenvalues of the complex tensor. The electronic permittivity is the mean of those eigenvalues in the static limit, and so needn't be the mean index squared. At 589 nm the three polarisations have indices of 2.21, 2.63 and 3.08, and coefficients 4πk/λ of 8.6, 32 and 86 per μm. Where the polarisations differ much, a real film or powder can be far from their mean, depending on its grains' size and orientation. Strong transitions at lower photon energies push at least one polarisation's ε₁ near or below zero there. Local fields and those transitions' lifetimes would move and weaken that resonance, so the values at this wavelength are only rough.", "Sunlight (AM1.5G) offers 36.7 mA/cm² above the band gap of 1.27 eV, of which a film 500 nm thick on a mirror, with no reflection at its front, absorbs 30.7 by direct transitions. With only the radiative loss of a perfect absorber with that gap, a film's efficiency would be 27.4%. That is as uncertain as the absorption near the edge.", "The shift exceeds the gap that it corrects, so the strength of the absorption near the edge is uncertain. Where that absorption is strong, the index is uncertain too, even at long wavelengths. In a magnet one shift for all transitions is crude, and those within an ion's own shell, which colour many such crystals, are missing.", "The remaining notes are on the crystal's structure and ground state.", "The crystal's relaxation began in space group Immm with 6 atoms in the primitive cell, and didn't keep that symmetry.", "Against the structure on which the magnetic orders were first compared, the lowest one's relaxation shifts atoms by up to 0.33 Å.", "Without a U, the gap in r²SCAN of a compound with moments on an open d shell can be several times too narrow."]}, "run_times": {"this_property": ["HSE06 single point with band energies (24 atoms, 24 k-points, bands at 7 k-points, spin-polarised): 1.7 min on 16 vCPUs (AMD EPYC).", "r²SCAN single point with independent-particle optics (24 atoms, 480 k-points, 240-point k-mesh for the optics, 227 bands, k·p interpolation between the k-points, spin-polarised): 3.3 min on 16 vCPUs (AMD EPYC).", "r²SCAN single point with independent-particle optics (24 atoms, 480 k-points, 1 k-point for the optics, 28 empty bands, spin-polarised): 3.8 min on 16 vCPUs (Intel Xeon).", "Together these used 2.4 vCPU-hours."]}}